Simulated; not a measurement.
{"material": "amorphous N₅₅Si₄₅ at 3.016 g/cm³", "nominal_atomic_percent": {"N": 55.0, "Si": 45.0}, "how_its_cells_were_made": "Learned potentials (NEPs) cooled 6 melts of about 100 atoms (starting temperature 4800 to 5700 K) at 130 to 160 K/ps, at the stated density. Of several coolings of each, the amorphous one of lowest energy was annealed by the learned potential PET-MAD. The amorphous ones were 6 from NEP89. VASP, in r²SCAN+rVV10 without spin, then relaxed each glass's atoms at 0 K. Springs hindered gas molecules from forming while it was hot. The density is an input. So fast a quench leaves far more dangling bonds than a real film has, and the composition may really crystallise or unmix.", "cell": "Number 2 of 6. One cell's values scatter about the glass's.", "atoms_in_the_cell": {"N": 56, "Si": 46}, "structure": {"method": "A learned potential's quench, last relaxed in r²SCAN+rVV10 by our DFT code.", "cubic_cell_side_angstrom": 10.456, "positions_angstrom": {"N": [[2.27, 4.65, 0.99], [6.13, 1.43, 7.88], [7.19, 9.34, 2.53], [7.37, 4.93, 3.22], [4.97, 3.91, 10.12], [1.13, 1.57, 7.67], [9.18, 2.96, 2.79], [8.5, 0.85, 4.13], [2.68, 3.44, 6.06], [8.65, 0.88, 1.37], [9.74, 10.33, 6.41], [8.88, 2.47, 8.15], [0.88, 7.66, 5.74], [3.82, 8.73, 9.79], [7.9, 4.83, 8.15], [5.3, 3.79, 4.71], [0.82, 7.55, 3.13], [3.31, 8.47, 4.68], [9.91, 8.94, 0.76], [4.93, 4.74, 7.43], [7.48, 8.9, 5.14], [10.16, 5.11, 1.87], [0.17, 2.31, 5.12], [5.57, 7.34, 3.68], [3.49, 2.24, 1.19], [8.41, 3.81, 5.46], [2.48, 3.86, 8.69], [5.91, 2.86, 1.83], [3.62, 6.03, 5.4], [4.73, 5.0, 2.22], [4.34, 0.2, 6.11], [9.41, 0.22, 9.19], [0.01, 8.35, 8.45], [8.68, 6.9, 9.9], [6.1, 6.95, 8.69], [7.31, 9.29, 10.26], [5.66, 7.48, 0.89], [2.41, 9.18, 7.38], [7.06, 6.24, 6.07], [2.23, 9.45, 2.21], [7.88, 8.6, 7.7], [0.42, 2.45, 0.18], [4.91, 10.23, 1.23], [1.74, 0.18, 5.0], [3.65, 6.13, 9.78], [1.2, 7.3, 0.39], [2.34, 0.21, 10.23], [1.81, 6.28, 7.52], [9.27, 6.44, 4.24], [1.14, 1.36, 2.29], [0.01, 4.96, 9.58], [7.93, 4.32, 0.48], [3.93, 1.02, 3.47], [1.2, 5.1, 4.53], [0.15, 4.25, 6.99], [3.28, 7.09, 2.04]], "Si": [[0.18, 5.83, 3.35], [2.27, 0.63, 3.4], [6.84, 7.99, 6.38], [6.24, 9.09, 1.13], [9.05, 2.49, 4.44], [2.68, 2.54, 7.58], [8.55, 4.4, 2.09], [1.99, 1.61, 0.74], [4.65, 7.4, 5.16], [3.18, 9.96, 8.76], [3.4, 9.66, 0.73], [4.53, 1.01, 7.62], [1.12, 4.89, 8.23], [6.44, 5.58, 7.56], [10.21, 7.68, 10.0], [4.97, 1.34, 2.06], [7.94, 5.41, 4.79], [0.66, 4.31, 0.59], [0.8, 8.48, 1.6], [1.93, 6.23, 5.73], [4.03, 4.65, 8.91], [4.95, 6.66, 2.24], [10.14, 7.95, 4.55], [3.94, 3.88, 1.12], [7.36, 0.65, 2.73], [9.32, 9.53, 7.86], [6.48, 3.32, 0.23], [4.21, 4.39, 5.77], [4.82, 7.33, 9.81], [5.82, 4.08, 3.18], [6.23, 8.98, 3.92], [8.86, 9.86, 4.96], [0.6, 0.95, 6.07], [8.78, 10.1, 0.23], [1.25, 7.91, 7.4], [1.05, 3.73, 5.56], [10.0, 1.81, 1.8], [7.26, 2.08, 8.81], [8.7, 5.22, 9.65], [7.46, 7.91, 9.21], [10.25, 1.7, 8.85], [2.57, 6.31, 0.65], [2.96, 9.71, 5.82], [8.94, 3.85, 7.11], [5.27, 0.61, 4.65], [2.59, 8.05, 3.23]]}}, "density": {"method": "It's an input.", "g_per_cm3": 3.02}, "pressure": {"method": "The static pressure at that density, in r²SCAN+rVV10 by our DFT code.", "known_error": "It was within 1.5 GPa of VASP's in 19 films. It depends on the quench, and isn't a prediction of a deposited film's stress.", "gpa": -0.1}, "thermal_conductivity": {"method": "Calculated by the harmonic theory of Allen and Feldman, in r²SCAN+rVV10 without spin, by our plane-wave PAW DFT code. That relaxed the cell's atoms again at its volume, to 0.003 eV/Å, and found its force constants by perturbation theory, at 500 eV and the k-point (¼, ¼, ¼). They were interpolated to 4×4×4 wavevectors, with the long-ranged forces of the Born charges. A mode's diffusivity sums its couplings to the others by the heat flux, and we gave that sum's delta function a Gaussian's standard deviation of 1.8 meV, which is four spacings of the lower half of the modes. The modes have Bose–Einstein statistics, and the structure is frozen at every temperature. Anharmonicity, the long free paths of sound waves, any electrons' heat and a film's interfaces are left out.", "known_error": "It failed its check, and can read far too low. For 17 films of silicon nitride, silicon and carbon at room temperature, it gave a median 0.7 of the measured value, and 0.4 to 1.0 for eight in ten. It told them apart no better than one constant does. Hydrogenated silicon came out at a third of the measured value, and a bulk diamond-like carbon at under a tenth. Three carbon films read 0.8 to 1.5 at room temperature, and 0.4 to 0.9 at 100 K.", "cautions": ["Some of these results are doubtful; see the notes after them."], "at_300_k_w_per_m_k": 1.42, "along_x_y_and_z_at_300_k_w_per_m_k": [1.44, 1.31, 1.52], "by_temperature_w_per_m_k": {"100 K": 0.511, "150 K": 0.841, "200 K": 1.1, "250 K": 1.28, "300 K": 1.42, "400 K": 1.61, "500 K": 1.72, "600 K": 1.79}, "notes_on_the_results": {"cautions": ["In this cell, the Bragg reflections are near or over our limit for a glass, so there may be some crystalline order.", "In this cell, halving or doubling the Gaussian changes the value at 100 K by 18%."]}}, "dielectric_response": {"method": "Perturbation theory in r²SCAN+rVV10 by our DFT code, on a shifted 2×2×2 mesh, with the ions' part from the harmonic modes at Γ. One soft mode can dominate that part in a cell.", "known_error": "These weren't checked against measurements, and defect levels in a quenched cell's gap can inflate them. In 16 cells the electronic constant was a median 7% above that of a method in VASP, and the static one 11%.", "electronic_dielectric_constant": 5.04, "static_dielectric_constant": 10.1, "mean_born_charges_e": {"N": -2.6, "Si": 3.16}}, "run_times": ["r²SCAN+rVV10 relaxation, perturbation theory with a field and Allen–Feldman sums in our DFT code (102 atoms): 571 s on 16 vCPUs (AMD EPYC)."]}